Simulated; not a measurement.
{"formula": "Rb4Ge(P2Se6)2", "space_group": "Pca2_1", "property": "relaxed structure and ground state", "method": {"name": "vdW-DF3-opt2", "program": "VASP 6.6.1", "in_general": "The crystal is relaxed with density functional theory in VASP, a plane-wave PAW code, using vdW-DF3-opt2, a nonlocal van der Waals functional, with spin. DFT starts from a learned potential's guess (PET-MAD or PET-OMat) where that lies near the starting structure, and from the starting structure too where the guess goes far. A few collinear magnetic orders are tried wherever a moment survives, and the relaxation keeps the starting symmetry unless such an order lowers it. All this is at 0 K, for perfectly ordered crystals, without zero-point energy, spin–orbit coupling or a Hubbard U. VASP gives the energies, forces and stresses, and our own optimiser moves the atoms and the cell, with the stress corrected for the finite cutoff."}, "structure": {"cell": {"a": 14.092, "b": 7.191, "c": 24.214}, "sites": [["Rb", "4a", 0.0238, 0.2057, 0], ["Rb", "4a", 0.1186, 0.3199, 0.4012], ["Rb", "4a", 0.1573, 0.6944, 0.1323], ["Rb", "4a", 0.1869, 0.6776, 0.7748], ["Ge", "4a", 0.0886, 0.1435, 0.6941], ["P", "4a", 0.0428, 0.7588, 0.308], ["P", "4a", 0.1049, 0.1858, 0.8442], ["P", "4a", 0.1133, 0.3654, 0.563], ["P", "4a", 0.2181, 0.1263, 0.575], ["Se", "4a", 0.0137, 0.7265, 0.0201], ["Se", "4a", 0.051, 0.9811, 0.2384], ["Se", "4a", 0.0535, 0.485, 0.2694], ["Se", "4a", 0.0736, 0.4502, 0.6532], ["Se", "4a", 0.1004, 0.9185, 0.8845], ["Se", "4a", 0.1206, 0.9142, 0.6242], ["Se", "4a", 0.1405, 0.4294, 0.8926], ["Se", "4a", 0.1446, 0.8243, 0.3715], ["Se", "4a", 0.1669, 0.2107, 0.1295], ["Se", "4a", 0.1925, 0.5952, 0.5263], ["Se", "4a", 0.2061, 0.1804, 0.7659], ["Se", "4a", 0.2529, 0.0176, 0.4945]], "relaxed_in": "vdW-DF3-opt2", "starting_structure": "a measured one from the Crystallography Open Database", "before_relaxation": {"space_group": "Pca2_1", "cell": {"a": 14.188, "b": 7.357, "c": 24.291}, "sites": [["Rb", "4a", 0.0294, 0.2111, 0], ["Rb", "4a", 0.1237, 0.3074, 0.3995], ["Rb", "4a", 0.1662, 0.6952, 0.1264], ["Rb", "4a", 0.1766, 0.6883, 0.7736], ["Ge", "4a", 0.08, 0.1574, 0.6939], ["P", "4a", 0.0488, 0.7488, 0.3057], ["P", "4a", 0.096, 0.1982, 0.841], ["P", "4a", 0.108, 0.3542, 0.5614], ["P", "4a", 0.2109, 0.1284, 0.5774], ["Se", "4a", 0.0144, 0.7388, 0.0187], ["Se", "4a", 0.0558, 0.9624, 0.2372], ["Se", "4a", 0.0603, 0.4869, 0.2678], ["Se", "4a", 0.0669, 0.4436, 0.649], ["Se", "4a", 0.0948, 0.941, 0.881], ["Se", "4a", 0.1139, 0.9334, 0.6271], ["Se", "4a", 0.1322, 0.4314, 0.8887], ["Se", "4a", 0.1488, 0.8162, 0.3677], ["Se", "4a", 0.1784, 0.2152, 0.1311], ["Se", "4a", 0.1843, 0.5721, 0.5247], ["Se", "4a", 0.1934, 0.1947, 0.7644], ["Se", "4a", 0.2451, 0.0124, 0.5003]]}}, "values": {"volume_Å3_per_atom": 29.21, "density_g_per_cm3": 4.02, "formation_energy_eV_per_atom": -0.529, "band_gap_eV": 1.15, "least_direct_gap_eV": 1.15, "magnetic_order": "none"}, "measured": ["The calculation began from the structure of COD 4119042 (Morris et al., Journal of the American Chemical Society, 2012, doi:10.1021/ja309386e)."], "notes_on_the_results": {"notes": ["Relaxed Rb₄Ge(P₂Se₆)₂: space group Pca2_1, 84 atoms in the primitive cell, 29.21 Å³ per atom, 4.02 g/cm³", "Neighbours: Rb1 has 10 Se at 3.43 to 4.22 Å [1 more Se at 4.67 Å]. Rb2 has 10 Se at 3.45 to 4.22 Å [1 more Se at 4.73 Å]. Rb3 has 8 Se at 3.39 to 3.93 Å [2 more Se at 4.21 to 4.26 Å]. Rb4 has 10 Se at 3.40 to 4.25 Å, 1 Rb at 4.09 Å and 1 Ge at 4.12 Å [1 more Se at 4.38 Å]. Ge has 4 Se (2 at 2.41, 1 at 2.42 and 1 at 2.43 Å) [GeSe₄ tetrahedron, angles 102 to 117°]. P1, P2, P3 and P4 have 3 Se at 2.16 to 2.37 Å and 1 P at 2.29 Å. Se1 and Se8 have 1 P at 2.16 to 2.17 Å and 4 Rb at 3.39 to 3.92 Å. Se2 has 1 P at 2.33 Å, 1 Ge at 2.41 Å (P–Se–Ge 92°) and 2 Rb at 3.62 and 4.25 Å. Se3 has 1 P at 2.18 Å and 4 Rb at 3.53 to 3.93 Å. Se4 has 1 P at 2.34 Å, 1 Ge at 2.43 Å (P–Se–Ge 97°) and 2 Rb at 3.45 and 3.73 Å. Se5, Se9 and Se10 have 1 P at 2.16 to 2.18 Å and 3 Rb at 3.40 to 3.77 Å. Se6 has 1 P at 2.37 Å, 1 Ge at 2.41 Å (P–Se–Ge 91°) and 3 Rb (1 at 3.51, 1 at 3.73 and 1 at 4.13 Å). Se7 has 1 P at 2.17 Å and 4 Rb (3 at 3.43 to 3.49 and 1 at 4.08 Å). Se11 has 1 P at 2.37 Å, 1 Ge at 2.42 Å (P–Se–Ge 99°) and 3 Rb (1 at 3.59, 1 at 3.63 and 1 at 4.22 Å). Se12 has 1 P at 2.16 Å and 4 Rb (2 at 3.43 to 3.66 and 2 at 4.22 to 4.26 Å). The shortest Rb–P distance is 3.83 Å and Rb–Ge 3.95 Å.", "DFT ends in this structure both from the starting structure and from a learned potential's guess.", "Formation energy: −0.529 eV per atom, from bcc Rb (space group Im-3m), Ge (space group Fd-3m), black P (space group Cmce; measured enthalpies usually start from red P or else from white P, which lies higher) and trigonal Se (space group P3_121).", "Magnetism: no moments survive from a start with parallel spins.", "Band gap (vdW-DF3-opt2): 1.15 eV, direct, at a point near k = (0, 0.2, 0). The valence bands are as high at Γ, to within 0.01 eV. Here k is in the reciprocal axes of the conventional cell."]}, "run_times": {"this_calculation": ["The learned potential PET-MAD, first guess at the structure, which DFT may not use (84 atoms): 20 s on 4 vCPUs (AMD EPYC).", "VASP, vdW-DF3-opt2 single point, 3 runs (84 atoms): from 22 min (4 k-points, spin-polarised, light settings) to 32 min (12 k-points) on 32 vCPUs (AMD EPYC), summing to 80 min.", "The learned potential PET-OMat, finite-difference Hessian to precondition DFT's relaxation, 2 runs (84 atoms): 24 to 25 s each on 4 vCPUs.", "VASP, vdW-DF3-opt2 relaxation, 2 runs (84 atoms, 4 k-points): 2.1 h (6 steps) and 4.1 h (11 steps) on 32 vCPUs (AMD EPYC).", "VASP, vdW-DF3-opt2 single point with band energies (84 atoms, 6 k-points, bands at 64 k-points): 4.4 h on 32 vCPUs (Intel Xeon).", "Together these used 384 vCPU-hours."]}}